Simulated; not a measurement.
{"material": "amorphous Ti₈₃Pb₁₇ oxide", "family": "optical oxide films and glasses", "design": {"base": "Ti", "second": "Pb", "second_percent": 17, "third": null, "third_percent": 0, "fourth": null, "fourth_percent": 0}, "nominal_atomic_percent": {"O": 64.66, "Pb": 6.01, "Ti": 29.33}, "method": "One cell of this glass, which learned potentials quenched from the melt and DFT then relaxed. One cell's values scatter about the glass's. Springs kept the hot anions from pairing. So fast a quench leaves more disorder than a real glass has, and the composition may really crystallise or unmix. VASP then calculated the cells in r²SCAN+rVV10 at one k-point, without spin. A cell counts as relaxed if no force is over 0.15 eV/Å. A learned potential proposes how the ions follow a strain or a field, and directions in which it slides are pinned. That can leave one cell's modulus a fifth too high. The moduli are Voigt's averages, an upper bound. Neighbours are counted within 1.32 times the cation's usual distance to its three nearest anions, and their means are over the cations. The mean bond length averages each kind of bond's median. The formation energy is from the elements' crystals and molecules, whose runs had their own cutoff and k-meshes, with no correction. The electrons' responses are plain r²SCAN's. The spectrum is of independent electrons on a finer mesh, with the empty bands raised by HSE06's shift. Tauc's line is fitted where α is 30,000 to 200,000 per cm, and no gap is given where it ends well below the cells' lowest transitions. The index is at 633 nm, from ε∞ in a finite field, with that spectrum's dispersion.", "check_against_measurements": {"summary": "Against measurements on dense films and bulk glasses of oxides and oxynitrides, this method's mean error, and its root-mean-square error in a change, were: density 1% low and 5% (45 cases); Young's modulus 18% low and 21% (29 cases); index 1% high and 3% (34 cases); dielectric constant κ 3% low and 37% (76 cases); Tauc gap 13% low and 23% (31 cases, and 1 with no value). Over amorphous materials of all sorts, they were 1% high and 2% for 50 bond lengths, and 1% high and 13% for 53 coordination numbers. No formation energy or thermal conductivity was compared.", "properties": {"density": {"bar": "met", "least_change_taken_as_resolved": "12%"}, "Young's modulus": {"bar": "missed, with an error in a change of 21% (23% among films), against a bar of 11% and 64% for predicting no change", "least_change_taken_as_resolved": "26%"}, "refractive index": {"bar": "missed, with an error in a change of 4.1% among films, against a bar of 3.5% and 19% for predicting no change", "least_change_taken_as_resolved": "7%"}, "dielectric constant κ": {"bar": "missed, with an error in a change of 37% (45% among films), against a bar of 15% and 90% for predicting no change", "least_change_taken_as_resolved": "57%"}, "Tauc gap": {"bar": "missed, with an error in a change of 23%, against a bar of 9% and 39% for predicting no change", "least_change_taken_as_resolved": "26%"}, "mean bond length": {"bar": "missed, with an error in a change of 2.7% among films, against a bar of 2% and 22% for predicting no change", "least_change_taken_as_resolved": "4%"}, "mean coordination number": {"bar": "missed, with an error in a change of 13% (15% among films), against a bar of 10% and 69% for predicting no change", "least_change_taken_as_resolved": "17%"}}}, "atoms_in_the_cell": {"O": 64, "Pb": 6, "Ti": 29}, "density_g_per_cm3": 4.941, "youngs_modulus_gpa": 91.557, "mean_coordination": 5.857, "mean_bond_length_angstrom": 2.085, "formation_energy_ev_per_atom": -3.081, "static_dielectric_constant": 31.605, "refractive_index": 2.418, "tauc_gap_ev": 3.792, "bulk_modulus_gpa": 78.716, "shear_modulus_gpa": 35.048, "electronic_dielectric_constant": 5.48, "hse06_gap_between_levels_at_gamma_ev": 3.574, "failures": [], "structure_from_the_learned_potential": {"cubic_cell_side_angstrom": 10.708, "positions_angstrom": {"O": [[8.219, 7.705, 0.252], [3.491, 4.886, 4.91], [6.345, 3.508, 10.423], [0.549, 0.865, 0.78], [1.257, 8.568, 0.166], [6.235, 9.411, 9.68], [10.524, 7.741, 9.056], [1.119, 0.249, 3.29], [2.778, 8.636, 7.586], [8.489, 8.367, 5.075], [1.989, 4.155, 7.115], [4.135, 4.178, 8.997], [7.538, 10.581, 1.249], [9.63, 5.627, 3.176], [9.256, 9.468, 7.215], [2.792, 7.51, 5.046], [5.813, 0.527, 6.401], [7.395, 7.425, 2.71], [5.636, 6.17, 0.633], [8.049, 4.867, 1.144], [9.473, 10.07, 9.996], [6.444, 2.743, 2.253], [4.251, 3.852, 1.228], [2.713, 2.379, 10.333], [6.125, 4.163, 6.434], [1.002, 9.612, 5.749], [0.77, 5.704, 4.784], [0.461, 2.306, 8.902], [0.465, 3.431, 1.454], [7.613, 0.564, 8.402], [5.253, 8.966, 1.393], [5.783, 8.826, 4.573], [2.923, 9.334, 2.575], [0.274, 2.984, 4.285], [1.864, 1.519, 6.561], [1.43, 6.458, 7.725], [0.887, 8.136, 3.224], [7.129, 0.56, 4.093], [3.818, 0.221, 8.049], [1.144, 10.438, 8.617], [4.521, 0.559, 3.214], [8.098, 3.31, 8.243], [9.89, 4.158, 6.535], [2.71, 10.525, 0.378], [2.556, 2.539, 2.516], [8.317, 3.239, 4.427], [5.597, 6.592, 5.363], [4.779, 1.327, 0.88], [5.842, 5.138, 3.13], [3.547, 9.993, 5.419], [8.788, 1.949, 10.524], [9.415, 1.513, 2.519], [9.911, 1.33, 6.81], [7.845, 6.043, 7.96], [3.861, 6.288, 7.134], [5.436, 8.749, 7.371], [10.379, 6.752, 1.183], [2.125, 5.568, 2.135], [10.08, 9.534, 1.638], [3.054, 6.874, 9.651], [5.498, 1.672, 9.006], [1.645, 4.699, 10.178], [8.172, 5.695, 5.277], [4.915, 2.844, 4.37]], "Pb": [[9.598, 10.414, 4.926], [4.146, 2.559, 6.884], [4.312, 6.974, 2.387], [9.968, 4.07, 10.191], [5.709, 6.689, 8.953], [9.78, 7.238, 6.865]], "Ti": [[2.144, 9.175, 4.431], [7.356, 2.207, 9.363], [4.59, 2.748, 10.226], [5.295, 4.73, 4.843], [7.753, 2.007, 3.253], [6.895, 9.041, 0.551], [6.184, 4.599, 1.291], [0.713, 2.016, 2.835], [2.636, 5.256, 8.753], [9.421, 0.115, 8.206], [0.481, 2.621, 7.094], [4.162, 10.418, 1.532], [5.495, 10.555, 4.732], [4.519, 2.394, 2.675], [2.183, 3.982, 1.146], [1.779, 7.968, 8.942], [2.223, 5.68, 5.962], [9.245, 0.436, 0.897], [7.852, 4.645, 6.895], [9.742, 4.403, 4.689], [1.272, 9.79, 1.64], [0.655, 6.4, 2.904], [2.32, 10.438, 7.08], [4.319, 7.819, 6.231], [5.672, 10.483, 8.088], [7.221, 7.34, 4.537], [10.083, 8.332, 10.683], [1.583, 1.013, 9.984], [8.612, 6.437, 1.742]]}}, "structure_relaxed_by_dft": {"cubic_cell_side_angstrom": 10.71, "positions_angstrom": {"O": [[8.208, 7.713, 0.267], [3.504, 4.924, 4.896], [6.344, 3.488, 10.43], [0.55, 0.843, 0.772], [1.243, 8.576, 0.163], [6.206, 9.464, 9.687], [10.515, 7.722, 9.064], [1.127, 0.231, 3.28], [2.75, 8.646, 7.6], [8.427, 8.381, 5.153], [2.0, 4.163, 7.104], [4.13, 4.153, 8.982], [7.534, 10.595, 1.275], [9.653, 5.593, 3.157], [9.313, 9.498, 7.242], [2.808, 7.54, 5.062], [5.774, 0.533, 6.395], [7.436, 7.42, 2.751], [5.63, 6.145, 0.64], [8.055, 4.861, 1.138], [9.44, 10.054, 10.002], [6.434, 2.73, 2.263], [4.255, 3.84, 1.238], [2.711, 2.38, 10.367], [6.155, 4.142, 6.422], [1.005, 9.622, 5.747], [0.783, 5.719, 4.759], [0.474, 2.32, 8.896], [0.482, 3.416, 1.453], [7.605, 0.574, 8.375], [5.282, 8.946, 1.395], [5.737, 8.802, 4.57], [2.949, 9.341, 2.566], [0.274, 2.974, 4.278], [1.855, 1.525, 6.559], [1.429, 6.454, 7.73], [0.922, 8.147, 3.197], [7.138, 0.545, 4.124], [3.784, 0.238, 8.074], [1.102, 10.463, 8.612], [4.541, 0.55, 3.202], [8.128, 3.343, 8.272], [9.898, 4.169, 6.525], [2.717, 10.517, 0.367], [2.559, 2.527, 2.534], [8.325, 3.227, 4.402], [5.605, 6.576, 5.406], [4.76, 1.324, 0.875], [5.869, 5.146, 3.141], [3.535, 10.027, 5.42], [8.788, 1.92, 10.493], [9.419, 1.519, 2.501], [9.898, 1.361, 6.817], [7.834, 6.07, 7.93], [3.857, 6.288, 7.143], [5.427, 8.759, 7.377], [10.378, 6.758, 1.187], [2.133, 5.574, 2.121], [10.07, 9.527, 1.644], [3.067, 6.873, 9.652], [5.498, 1.668, 9.0], [1.669, 4.712, 10.187], [8.185, 5.68, 5.263], [4.883, 2.856, 4.373]], "Pb": [[9.579, 10.42, 4.966], [4.12, 2.571, 6.847], [4.296, 6.967, 2.393], [9.971, 4.06, 10.196], [5.707, 6.709, 8.959], [9.783, 7.236, 6.863]], "Ti": [[2.15, 9.204, 4.425], [7.358, 2.208, 9.348], [4.592, 2.741, 10.226], [5.319, 4.72, 4.838], [7.747, 1.989, 3.247], [6.905, 9.066, 0.537], [6.2, 4.581, 1.297], [0.718, 2.012, 2.829], [2.649, 5.247, 8.74], [9.438, 0.152, 8.227], [0.484, 2.637, 7.09], [4.176, 10.398, 1.522], [5.489, 10.551, 4.731], [4.493, 2.383, 2.672], [2.197, 3.977, 1.129], [1.776, 7.941, 8.948], [2.24, 5.692, 5.948], [9.248, 0.421, 0.908], [7.868, 4.648, 6.897], [9.746, 4.4, 4.672], [1.276, 9.786, 1.636], [0.67, 6.401, 2.893], [2.301, 10.439, 7.089], [4.338, 7.819, 6.222], [5.656, 10.511, 8.097], [7.197, 7.338, 4.563], [10.07, 8.33, 10.681], [1.602, 1.0, 9.984], [8.615, 6.435, 1.754]]}}, "run_times": ["melt and quench on the learned potential PET-MAD-S 1.6 (with VASP's single points, to correct its pressure), 6 runs (99 atoms): 4,082 to 7,144 s each on 4 vCPUs (AMD EPYC, Intel Xeon).", "r²SCAN+rVV10 relaxation in VASP, 6 runs (99 atoms): 541 to 7,651 s each on 16 vCPUs (AMD EPYC).", "r²SCAN response to a field in VASP, 4 runs (99 atoms): 2,038 to 3,002 s each on 16 vCPUs (AMD EPYC).", "r²SCAN response to a field in VASP (again, by damped steps, as the Born charges had missed their sum rule), 4 runs (99 atoms): 1,767 to 4,210 s each on 16 vCPUs (AMD EPYC, Intel Xeon).", "r²SCAN+rVV10 force constants in VASP, 4 runs (99 atoms): 1,128 to 1,535 s each on 16 vCPUs (AMD EPYC, Intel Xeon).", "r²SCAN+rVV10 elastic constants in VASP, 6 runs (99 atoms): 1,515 to 3,275 s each on 16 vCPUs (AMD EPYC, Intel Xeon).", "HSE06 levels in VASP, 4 runs (99 atoms): 213 to 638 s each on 16 vCPUs (AMD EPYC, Intel Xeon).", "r²SCAN optical spectrum in VASP, 4 runs (99 atoms): 622 to 1,016 s each on 16 vCPUs (AMD EPYC, Intel Xeon)."]}